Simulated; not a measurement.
{"fragment": "CH2CH2OH", "formula": "C2H5O", "covered_by": "CH2CHCHCH2*, 2 in the cell, or 2.0 a nm²", "face": "Ru(0001)", "about": "Part of a network of reactions for the thermal atomic layer deposition of Ru on itself. The slab was cut from the crystal at rev-vdW-DF2's lattice (a = 2.711, c = 4.276 Å), and is 6.4 Å thick, with its lowest 50% of atoms held. In rev-vdW-DF2's tests of this slab with Cl, CO and an adatom, a finer k-mesh than the energies' moved an energy of adsorption by up to 0.01 eV (0.5%), a wider cell (where the site was the same) by 0.01 eV (0.6%), and more held layers by 0.07 eV (3.3%), where the percentages are of those energies' mean size.", "method": "Plane-wave PAW DFT in our DFT code. rev-vdW-DF2 made the structures and vibrations, from starts that learned potentials proposed, and r²SCAN+rVV10, optB88-vdW and RPBE are single points on those structures. optB88-vdW is close kin to rev-vdW-DF2, so their agreement shows little. RPBE has no dispersion, so it binds large fragments too weakly, to the slab and to each other. A star marks what is adsorbed. Energies are electronic, with no zero-point energy unless they say so. PET-MAD ran with D3 dispersion. The slab is Ru64, with its lowest 32 atoms held, in a cell of 1.02 nm² by 22.5 Å, with a dipole correction. Its k-mesh is 2×2 shifted for structures and 3×3 shifted for energies, which are extrapolated from a Gaussian smearing of 0.2 eV. Each energy had a search for lower electronic states. rev-vdW-DF2's also tested for a magnet, and the other methods have spin only where it found one. In a bond or a structure the slab's atoms are marked (s) and the layer's (l), and z is from the slab's highest atom under the layer alone. Atoms count as bonded within 1.22 times the sum of their covalent radii plus 0.1 Å, and hollows of different stacking aren't told apart. Wavenumbers are with the slab held still, so by the reduced mass the stretch of a bond to one of its atoms is too low, by up to about half where that atom is much the lighter. The layer is held still too, so the stretch of a heavy atom's bond to one of its light atoms can be several times too low. The layer's copies are spectators, and whatever the equation names is added to them. Every structure has that same count, which stay whole on the slab but are arranged anew, and its energy is taken against the layer alone, as its own search arranged it, which needn't be the lowest way. What is added can squeeze the spectators into the rest of a small cell, which can cost more than on a wide face at this coverage. Only a metal atom that is added, bare or in a complex, may bond to spectators, and not if one of its ligands is their like. Any other bond to one counts as another species, and so as another step. Whether such a layer would form, or last at a process's temperature, isn't tested here.", "the_layer_alone_in_rev-vdW-DF2": {"copies_by_their_bonds": {"C to 1 Ru (×2); C to 2 Ru; C to 3 Ru": 2}}, "known_errors": ["Against 9 binding energies of H, O and small molecules on Ru, Rh and Ir, derived from measurements, the mean absolute error was 0.33 eV (29% of the mean size) in rev-vdW-DF2, 0.49 (43%) in r²SCAN+rVV10, 0.33 (29%) in optB88-vdW and 0.29 (25%) in RPBE. In rev-vdW-DF2, all of them were too strong. RPBE's error is mostly that of NH₃ and two alkanes, which it binds too weakly or not at all. In rev-vdW-DF2, 7 differences between them of over 0.2 eV (0.61 on average) were 25% off, and 100% had the right sign. So rev-vdW-DF2 missed our pass mark (0.2 eV and 25%, with differences under 50% off and 85% right in sign). Trends between faces are barely tested. No measured case had a halogen, a precursor or a large ligand, or was on Mo or a compound.", "That check is of clean faces. Among spectators only two values were checked, water's binding among O on Ru and CO's barrier to burning among O on Rh (with 0.44 of a layer, against the measured 0.5), and the mean absolute error was 0.18 eV (20% of the mean size) in rev-vdW-DF2, 0.33 (37%) in r²SCAN+rVV10, 0.18 (21%) in optB88-vdW and 0.27 (30%) in RPBE. These are too few for a pass.", "A lower arrangement may exist. A fragment that is no step's reactant has seldom had such a start.", "Of 161 random states and tops on covered faces, a search twice as long from another seed found one lower by over 0.1 eV for 29 (18%), by 1.12 eV at most, and only a higher one for 25. It found one for 1 of the 2 that had none.", "In 14 random cases with no spin in the narrower cells, VASP's r²SCAN+rVV10 gave the saddles' heights over their two ends within 0.008 eV of this program's on average (1.0% of their mean size), and 0.04 eV at worst."], "search": "The learned potential PET-MAD relaxed 72 starts, and then 32 changes to the lowest. Some were set aside, as a spectator broke up (7 starts); it bonded to a spectator (5 starts); it broke up (4 starts). Another learned potential relaxed the lowest again. DFT relaxed 4 of the proposed structures.", "reaction": "2 CH4(g) + H2O(g) → CH2CH2OH* + 2.5 H2(g)", "its_energy_eV": {"covered": {"rev-vdW-DF2": 1.44, "r²SCAN+rVV10": 1.51, "optB88-vdW": 1.42, "RPBE": 2.89, "range": "1.47 eV, 81% of their mean size (0.09 eV without RPBE)", "signs": "agree"}, "clean": {"rev-vdW-DF2": 1.19, "r²SCAN+rVV10": 1.17, "optB88-vdW": 1.22, "RPBE": 2.5}}, "rise_from_the_clean_face_eV": {"rev-vdW-DF2": 0.25, "r²SCAN+rVV10": 0.34, "optB88-vdW": 0.2, "RPBE": 0.39, "range": "0.19 eV, 64% of their mean size (0.14 eV without RPBE)", "signs": "agree"}, "in_rev-vdW-DF2": {"bonded": "C to 2 Ru; O to 1 Ru", "bonded_on_the_clean_face": "C to 2 Ru; H to 1 Ru; O to 1 Ru", "bonds_to_the_slab_Å": {"C1–Ru(s)": [2.17, 2.52], "O7–Ru(s)": [2.28]}, "own_bonds_Å": {"C1–H2": 1.15, "C1–H3": 1.11, "C1–C4": 1.52, "C4–H5": 1.1, "C4–H6": 1.11, "C4–O7": 1.46, "O7–H8": 0.99}, "bader_charge_e": -0.33, "bader_charges_e": {"C1": -0.22, "H2": -0.05, "H3": -0.0, "C4": 0.45, "H5": 0.01, "H6": 0.01, "O7": -1.06, "H8": 0.54}, "work_function_eV": {"the_layer_alone": 3.98, "with_it": 3.67}, "wavenumbers_cm-1": "100 128 144 210 238 369 445 483 613 860 917 988 1068 1127 1229 1253 1326 1354 1427 2444 2892 2918 2956 3335", "to_the_nearest_spectators_Å": ["H2–H(l) 2.22", "O7–H(l) 2.40"], "structure_Å": "C1 0.00 0.00 1.90; H2 -0.53 -1.02 1.92; H3 0.96 -0.22 2.41; C4 -0.82 0.90 2.81; H5 -0.27 1.84 2.99; H6 -1.04 0.42 3.78; O7 -2.11 1.20 2.22; H8 -2.21 2.18 2.12; Ru(s) -0.75 -1.41 -0.05; Ru(s) 0.54 0.87 -0.01; Ru(s) -2.16 0.95 -0.05; H(l) 0.11 -3.03 2.61; H(l) -3.68 -0.58 2.59"}, "run_times": ["a search for a fragment's layers with the learned potential PET-MAD (124 atoms): 1,649 s on 16 vCPUs (AMD EPYC).", "anneals by molecular dynamics, and relaxations with a learned potential, and not DFT (84 atoms): 85 s on one shared H100.", "relaxations with a learned potential, and not DFT, 2 runs (84 to 92 atoms): 1 to 5 s each on one shared H100.", "rev-vdW-DF2 relaxation of a slab in our DFT code, 8 runs (84 to 92 atoms): 66 to 247 s each on 16 vCPUs (AMD EPYC, Intel Xeon).", "rev-vdW-DF2 single point on a slab in our DFT code, with a search for lower electronic states, 5 runs (84 to 92 atoms): 41 to 842 s each on 16 vCPUs (AMD EPYC, Intel Xeon).", "a search for a fragment's poses with the learned potential PET-MAD (72 atoms): 469 s on 16 vCPUs (AMD EPYC).", "a search for a fragment's poses among spectators with the learned potential PET-MAD (92 atoms): 338 s on 16 vCPUs (AMD EPYC).", "r²SCAN+rVV10 single point on a slab in our DFT code, with a search for lower electronic states, 2 runs (84 to 92 atoms): 162 to 284 s each on 16 vCPUs (AMD EPYC, Intel Xeon).", "optB88-vdW single point on a slab in our DFT code, with a search for lower electronic states, 2 runs (84 to 92 atoms): 64 to 76 s each on 16 vCPUs (AMD EPYC, Intel Xeon).", "RPBE single point on a slab in our DFT code, with a search for lower electronic states, 2 runs (84 to 92 atoms): 44 to 71 s each on 16 vCPUs (Intel Xeon).", "rev-vdW-DF2 force constants of an adsorbate by finite differences in our DFT code, 2 runs (92 atoms): 313 to 522 s each on 16 vCPUs (AMD EPYC, Intel Xeon)."]}